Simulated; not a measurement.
{"film": "amorphous In–Ga–Zn oxide (In:Ga:Zn = 2:3:1)", "defect": "one H in an oxygen vacancy", "method": "Plane-wave PAW DFT in VASP 6.6.1, with the potentials In_d, Ga_d_GW, Zn, O and H, at 450 eV, in a periodic amorphous cell of about 72 metal atoms, made self-consistent at the one k-point (¼, ¼, ¼). Each run begins with a rough one in PBEsol, which in a charged cell gives a BRMIX warning, as it starts from neutral atoms. Every run is a single point at a structure that r²SCAN relaxed in our DFT code, in a cell that a learned potential had quenched. A defect's structure is a minimum from a search about one site. It needn't be the lowest there, nor its charge the stable one. The cell has one defect for about 100 O, and a uniform background cancels any charge. Its O are matched to the perfect film's by the least movement, which also names any vacant site, and a distance from the defect is from the nearest of that site and its H. r²SCAN and LAK are meta-GGAs, and HSE06 is a screened hybrid. A shift is a core electron's binding energy, as XPS sees it, less its element's mean in the perfect cell. An initial-state shift has no hole, and is that of the depth of r²SCAN's 1s level, for the metals too. A shift with the hole comes from the cost in total energy of taking an electron from one atom's O 1s, In 3d, Ga 2p or Zn 2p shell and out of the cell, while the valence electrons relax, without spin, and the atoms and the other core electrons are held. That cost less the 1s level's depth is set against its mean over eight O, or two atoms of that metal, drawn at random from the perfect cell, and the difference is added to the initial-state shift. A defect's cell is aligned with the perfect one on the levels of the half of the atoms that lie furthest from the defect. The atoms described are any hydroxyl's O, the nearest metal to any H on metal and, where electrons are trapped, the nearby metal or pair of metals whose spheres gain most s electrons in r²SCAN. Beside an H, those must also match the metals that hold the electrons in our DFT code. If that leaves no O or no metal, the most changed one is added, which is that within 4 Å whose 1s level the defect moves most, up or down. In, Ga and Zn count as bonded to O within 2.65, 2.35 and 2.5 Å, and to H within 2.45, 2.2 and 2.25, and H to O within 1.3.", "film's_making": "The film is modelled by 8 cubic, periodic and stoichiometric cells of 174 atoms, with no surface and no hydrogen of their own. A learned potential cooled each from a melt, at 10 K/ps from 1,900 to 700 K, at no pressure. r²SCAN relaxed the cells to zero pressure, though a cube keeps a shear stress of about 1 GPa, and aged them: it put a vacancy (neutral, and +2) or a proton at each O, or a hydride beside each metal atom, relaxed, undid that and relaxed again, and kept any form that was over 0.04 eV lower with no O–O or metal–metal bond. A wider search can still find lower ones. A sputtered or ALD film isn't made so, and its structure may differ.", "known_errors": "An initial-state shift can have the wrong sign beside a defect: in our first 450 or so defects, r²SCAN's hole added 0.4 to 1.0 eV at a hydroxyl, and took 0.3 to 1.0 eV from a metal with trapped electrons, 0.2 ± 0.1 from a hydride's metal and 0.1 ± 0.2 from an O beside a vacancy. Beside a charged defect that was alone, with no free carriers, the shifts would be roughly 0.2 eV higher for each positive charge and lower for each negative one, which can be 100% of them, and that isn't added. The few drawn atoms leave the zero of the shifts with a hole unsure by about 0.04 eV, or 8% of a shift of 0.5 eV. In five defects' cells, a cutoff of 600 eV or four k-points moved r²SCAN's shifts by at most 0.01 eV, or 2% of their mean size. Between gases, such shifts were within about 5% of those of PySCF with all electrons, though each metal had only two or three gases. No larger cell was tried, and no second code has repeated a film.", "lab_check": "Against hydroxyls' measured O 1s shifts in eight crystalline hydroxides and oxyhydroxides, r²SCAN's were 14% (0.16 eV) off on average, mostly too small, which passes our bar of 25%. LAK's and HSE06's were 12% off. In amorphous InGaZnO₄, ZnGa₂O₄ and ZnAl₂O₄, seven separations of O 1s from a metal's line, less the same in that metal's own oxide, were 92% (0.23 eV) off in r²SCAN, which misses that bar, though the sources themselves scatter by 0.1 to 0.3 eV. The shifts of metal–metal bonds in GaSe and InSe had the right sign and were 33% too small, but are too few for a test. No shift at a vacancy or a hydride was checked.", "series": "XPS shifts: single H atoms in oxygen vacancies in amorphous In–Ga–Zn oxide (In:Ga:Zn = 2:3:1)", "cell": {"name": "cell 1, site 162, from a later search", "atoms_with_no_defect": "In24 Ga36 Zn12 O102", "side_Å": 13.03, "film's_density_g/cm³": 5.81}, "charge": "−1", "hydrogen_is": "H on metal", "metals_about_the_vacant_site_in_the_perfect_film": "InGa2", "atoms_within_4_Å_of_the_defect_or_described_below,_by_their_numbers_in_this_cell,_xyz_in_Å": "the vacant site: 2.28 -1.56 0.99; H 173: 0.00 0.00 0.00; Ga 37: 2.58 -0.73 2.13; Ga 43: 0.86 -1.61 0.35; In 17: 0.18 1.68 -0.46; In 15: 3.27 -3.52 0.53; O 110: 1.24 -3.50 0.26; O 128: -0.57 -1.64 1.57; O 165: 1.09 -1.41 -1.54; O 134: -1.15 1.21 1.92; O 144: 2.32 0.92 -0.55; O 106: -2.01 1.37 -0.89; O 132: 3.72 -1.89 3.30; O 79: 4.93 -2.37 0.91; O 78: 3.93 0.56 1.79; Ga 27: 2.75 -0.59 -1.61; Ga 38: -0.49 -0.29 2.84; O 135: 3.65 -2.45 -1.41; Zn 66: -2.37 -0.31 -1.83; O 126: 1.29 0.24 3.25; In 11: -2.84 0.56 0.96; O 117: -3.06 -1.16 -0.19; O 74: 0.43 3.21 0.99; Ga 47: 3.99 1.40 0.07; O 164: 3.33 -4.70 2.28; O 116: 0.83 -2.88 4.00; Ga 42: 5.49 -1.88 2.58; O 138: 4.66 -0.04 -1.25; Ga 58: 5.48 -1.67 -0.74; O 158: 0.72 2.95 -2.02; O 162: -1.66 -1.63 -2.93; In 13: -2.48 -2.57 1.23; In 21: 2.63 -3.91 4.04; In 4: 0.29 -1.43 -3.61; O 111: 0.11 0.71 -3.90; Ga 26: -0.96 3.14 2.24", "about_this_form": ["Its H is bonded as at charge +1, and metals nearby trap the two further electrons. Except in Ga-rich films with no In, such forms nearly always lie over their site's form at +1 in HSE06, even with the Fermi level at the conduction edge."], "atoms": [{"line": "O 1s of atom 165", "is": "the most changed O within 4 Å", "neighbours_(and_how_many_O_each_metal_has)": "Ga at 1.86 Å (5 O), Ga at 1.92 Å (3 O), In at 2.21 Å (6 O)", "from_the_defect_Å": 2.36, "in_the_perfect_film": "Ga at 1.84 Å (4 O), Ga at 1.90 Å (5 O), In at 2.27 Å (6 O)", "moved_from_there_Å": 0.42, "initial-state_shift_in_r²SCAN_eV": -0.57, "of_which_the_change_from_the_perfect_film_eV": -0.64, "shift_with_the_hole_eV": {"r²SCAN": -0.7, "LAK": -0.7, "HSE06": -0.71}}, {"line": "In 3d of atom 17", "is": "the nearest metal to an H on metal", "neighbours": "O at 2.08, 2.12, 2.25 and 2.27 Å; H at 1.75 Å; nearest metal Ga at 3.28 Å", "from_the_defect_Å": 1.75, "in_the_perfect_film": "O at 2.09, 2.12, 2.13, 2.15 and 2.36 Å; nearest metal Ga at 3.18 Å", "moved_from_there_Å": 0.08, "initial-state_shift_in_r²SCAN_eV": 0.1, "of_which_the_change_from_the_perfect_film_eV": -0.36, "shift_with_the_hole_eV": {"r²SCAN": -0.12, "LAK": -0.09, "HSE06": -0.12}}, {"line": "Ga 2p of atom 37", "is": "a metal with a share of the trapped electrons", "neighbours": "O at 1.90, 1.96 and 2.01 Å; nearest metal Ga at 2.62 Å", "from_the_defect_Å": 1.43, "in_the_perfect_film": "O at 1.83, 1.85, 1.86 and 1.90 Å; nearest metal Ga at 2.97 Å", "moved_from_there_Å": 0.42, "s_electrons_gained_in_r²SCAN": 0.13, "initial-state_shift_in_r²SCAN_eV": 0.31, "of_which_the_change_from_the_perfect_film_eV": 0.06, "shift_with_the_hole_eV": {"r²SCAN": -0.17, "LAK": -0.14, "HSE06": -0.18}}], "other_atoms_within_4_Å": {"columns": "the atom (and its neighbours), its distance from the defect in Å, its initial-state shift in r²SCAN, and the change in that from the perfect film, in eV", "rows": ["Ga 43 (3 O and 1 H, was 4 O) 1.56 0.11 0.13", "In 15 (5 O, was 6 O) 2.25 0.69 0.42", "O 110 (InGa2) 2.33 0.07 0.00", "O 128 (InGa2) 2.34 -0.19 -0.47", "O 134 (InGa2, was In2Ga2) 2.54 -0.16 -0.58", "O 144 (InGa2) 2.56 -0.56 -0.36", "O 106 (In2Zn2) 2.59 -0.09 -0.42", "O 132 (InGa2Zn) 2.75 0.32 -0.09", "O 79 (InGa2) 2.77 0.24 0.16", "O 78 (Ga3) 2.80 0.24 -0.05", "Ga 27 (5 O) 2.82 -0.14 -0.16", "Ga 38 (4 O) 2.90 -0.12 -0.41", "O 135 (InGa3) 2.90 0.68 0.05", "Zn 66 (4 O) 3.01 -0.11 -0.03", "O 126 (Ga3) 3.05 0.51 -0.34", "In 11 (5 O) 3.05 -0.06 -0.32", "O 117 (In2Zn2) 3.28 -0.56 -0.06", "O 74 (InGa2) 3.39 0.17 0.00", "Ga 47 (5 O) 3.53 0.02 -0.10", "O 164 (In2Ga) 3.56 0.27 0.02", "O 116 (In3) 3.59 -0.52 -0.08", "Ga 42 (4 O) 3.59 0.04 0.03", "O 138 (Ga3Zn) 3.61 0.30 -0.09", "Ga 58 (5 O) 3.64 -0.51 0.02", "O 158 (In3) 3.65 -0.35 0.03", "O 162 (In2Zn) 3.74 -0.72 -0.05", "In 13 (6 O) 3.78 -0.47 -0.13", "In 21 (6 O) 3.87 -0.01 0.03", "In 4 (6 O) 3.89 -0.53 -0.02", "O 111 (In3) 3.97 -0.42 0.02", "Ga 26 (5 O) 3.98 0.12 -0.19"]}, "initial-state_shifts_in_r²SCAN_of_the_cell's_101_O": {"mean_change_from_the_perfect_film_of_the_19_within_4_Å_eV": -0.16, "greatest_eV": {"here": 1.4, "at_the_same_sites_in_the_perfect_film": 1.22}, "number_over_+0.8_eV": {"here": 3, "at_the_same_sites_in_the_perfect_film": 3}}, "rough_addition_to_the_shifts_beside_the_defect_if_it_were_alone,_with_no_background_or_free_carriers,_as_a_point_charge_in_the_film's_calculated_static_permittivity_eV": -0.2, "mean_seconds_for_one_hole_on_16_vCPUs,_with_the_last_two_starting_from_r²SCAN's_orbitals": {"the start in PBEsol": 296, "r²SCAN": 494, "LAK": 653, "HSE06": 3289}, "run_times": ["r²SCAN ground state, with core levels and field gradients, in VASP, 2 runs (174 atoms): 530 to 696 s each on 16 vCPUs (AMD EPYC).", "single points with a core hole in r²SCAN, then LAK, then HSE06, in VASP, 3 runs (174 atoms): 3,879 to 5,269 s each on 16 vCPUs (AMD EPYC, Intel Xeon).", "LAK ground state, with core levels and field gradients, in VASP (174 atoms): 797 s on 16 vCPUs (AMD EPYC).", "HSE06 ground state, with core levels and field gradients, in VASP (174 atoms): 3,701 s on 16 vCPUs (AMD EPYC)."]}